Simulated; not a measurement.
{"formula": "KF", "space_group": "Pm-3m", "property": "effective masses", "method": {"name": "r²SCAN without spin–orbit coupling or phonons, as the bare bands' conductivity masses, averaged over each edge's carriers at 300 K", "program": "The DFT code and BoltzTraP2 26.3.1", "known_error": "We have no test on bands as narrow as its holes', whose masses depend strongly on the functional, and whose real carriers often hop as small polarons, while in our tests the electrons' masses of 12 semiconductors were 8% off HSE06's."}, "notes": ["The distance to the next band is the least at one k-point, among the states within 0.1 eV of the edge.", "The remaining notes are on the crystal's structure and ground state.", "A real form can lie above another if it is made at high pressure or temperature. DFT can also misrank two forms, as r²SCAN puts rutile above anatase, and hcp Co above bcc.", "The gap of a halide in r²SCAN is typically 25 to 35% too narrow, by our tests."], "values": {"electron_mass_mₑ": 0.51, "electron_density_of_states_mass_mₑ": 0.51, "effective_density_of_conduction_states_at_300_K_per_cm3": 9e+18, "conduction_bottom_at": "Γ", "distance_to_the_next_conduction_band_eV": 1.33, "hole_mass_mₑ": 4.1, "hole_density_of_states_mass_mₑ": 14, "effective_density_of_valence_states_at_300_K_per_cm3": 1.3e+21, "valence_top_at": "M", "distance_to_the_next_valence_band_eV": 0.0}, "structure": {"cell": {"a": 3.179}, "sites": [["K", "1a", 0, 0, 0], ["F", "1b", 0.5, 0.5, 0.5]], "relaxed_in": "r²SCAN", "starting_structure": "a calculated one from the Materials Project"}, "ground_state": {"method": "r²SCAN", "program": "dft", "energy_above_hull_meV_per_atom": 57, "magnetic_order": "none"}, "notes_on_the_results": {"notes": ["The remaining notes are on the crystal's structure and ground state.", "The crystal lies 57 meV per atom above another structure of this formula, a measured one (COD 9008652) in space group Fm-3m."]}, "run_times": {"this_property": ["r²SCAN single point with band energies, 6 runs (2 atoms, 256 k-points): from 3 s (bands at 252 k-points) to 7 s (bands at 320 k-points) on 4 vCPUs (AMD EPYC), summing to 29 s.", "BoltzTraP2, band interpolation and Boltzmann transport (2 atoms, 4 bands, 439 irreducible k-points): 52 s on 4 vCPUs (AMD EPYC).", "Together these used 5.4 vCPU-minutes."]}}